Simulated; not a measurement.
{"what": "the Si 2p and O 1s XPS lines at a defect", "defect": "interstitial H", "place": "0.4 Å into the Si from interface 2, Si(001) under Si₄O₅N₂", "stack": "Si₄O₅N₂ on Si(001)", "series": ["XPS lines: interstitial H in a stack of Si₄O₅N₂ on Si(001), by its depth at interface 2, Si(001) under Si₄O₅N₂"], "model": "The clean cell has 236 atoms and is 11.5 × 11.5 Å in the plane. It repeats 18 Å of Si and 11 Å of amorphous Si₄O₅N₂, with no vacuum. In the plane the Si has r²SCAN's lattice constant (a = 5.444 Å). The film is one small, fully bonded network of about 2.4 g/cm³, which stands in for the glass. The channel's atoms with one, two and three bonds to O or N number 4, 4 and 1 at interface 1, and 4, 5 and 3 at interface 2. The cell is one of 48 networks that were annealed by switching bonds under a model of springs, with six H atoms on chosen sorts of site. The learned potential PET-MAD relaxed the lowest, and r²SCAN chose among eight for a low energy, a clean gap, a small field in the channel and a usual density. The cell was aged until 47 anneals and pushes with PET-MAD proposed nothing that r²SCAN put 0.01 eV lower. r²SCAN then relaxed its atoms and its period. A real interface has many local structures, and this is only one.", "method": "XPS binding energies by ΔSCF in VASP 6.6.1, with plane waves to 420 eV and PAW potentials, in the screened hybrid HSE06, the meta-GGA r²SCAN and the GGA PBEsol, each self-consistent. A binding energy is the total energy with one core electron taken from one atom, less the ground state's, with the atoms held. The valence electrons relax about the hole. The hole is spherical and has no spin, and the other core electrons are frozen, so there are no multiplets, spin–orbit splittings, satellites or widths. The structures were relaxed beforehand in our DFT code's HSE06. The runs have the one k-point (¼, ¼, ¼). The electron leaves the cell, and the hole's periodic images are removed by this study's own solution of Komsa and Pasquarello's model, with the layers' calculated optical permittivities. That leaves a lone hole at its nearest interface, with the thick layer on each side going on for ever, and with any layer of under 8.5 Å between them as it is. No layer has free carriers. The defect has the lowest form that a search found near its site, from starts that were built by rule or proposed by learned potentials. It's named as it was built, and its bonds show what it became. Only a few of the added and near atoms have a hole. Most near ones were picked for a bond to an added atom or for the largest change of their potential in our DFT code, so they aren't typical. Each charge has the spin that a search for lower electronic states found in our DFT code, and keeps it with the hole. Of the charges that stayed at the defect, those given are up to three that HSE06 has lowest as the Fermi level crosses the gap of Si, with the one at its top, and the neutral one of a bare O vacancy. None under −4 was tried, and those over +4 only for some impurities and added protons. The defect's own images are removed by that model too, with static permittivities, and its cell is lined up with the clean stack at the far atoms. The PAW files are H, N, O and Si_GW. VASP's warning from BRMIX comes once, as a charged cell's run starts from neutral atoms' densities, and is harmless there. Where mixing didn't settle, a run went on by direct minimisation, and any error from FEXCP is that first try's.", "known_errors": "Against measurements, this study's HSE06 values (r²SCAN's at metals) were off on average by 0.32 eV (28.4%) in 55 shifts of atoms at interfaces or defects (with the right sign in 50 of the 51 of 0.3 eV or more), 0.33 eV (12.1%) in 16 shifts between layers (with the right sign in 16 of the 16 of 0.3 eV or more) and 0.42 eV (42% of a typical shift of 1 eV) in 38 lines counted from another element's or from a metal's Fermi level. Our marks are 25% with nine right signs in ten for each of the first two groups, and 0.5 eV for the third. By those, the first misses. Without GeO₂'s values, whose miss led us to change Ge's PAW file, the first group was 0.29 eV (26.6%) off, and the first misses. 49 more measured values have no calculated one. A measured peak's assignment to a bonding is itself often inferred, and some were measured on another shell, as Ga's and Ge's 3d. Of the shifts in the first two groups, Si's 36 were 0.20 eV (10.8%) off; O's 12 were 0.50 eV (32.1%) off. As a test of the frozen core, HSE06's shifts between gas molecules were set against all-electron ΔSCF in PySCF: Si 2p was, on average over 5 shifts, 0.26 eV (12%) too large; O 1s was, on average over 15 shifts, 0.02 eV (1%) off. In r²SCAN, a cell of twice the area moved six shifts in three clean stacks by up to 0.04 eV (4% of a shift of 1 eV), and a 4 × 4 mesh of k-points by up to 0.01. A shift between two layers includes this model's interface dipole. Its error can only be judged from the band offsets, which have the functional's own error too. Over this study's defects the size checks average 0.02, 0.03 and 0.07 eV at charges 0, ±1 and ±2 (about 9, 3 and 6% of the initial-state changes), though far-reaching forms have none. At ±3 and ±4, where few have one, the correction for the defect's images averages 0.4 eV (25%). No higher charge has one, so those are the least sure. ", "notes": ["An unpaired electron splits the lines of the atoms that it lies on, and the values are of the mean."], "conventions": "A shift is positive where the binding energy is higher, and counts from a layer's mean line in the clean stack: Si 2p from that of the Si and O 1s from that of the amorphous Si₄O₅N₂. A mean line is that of the layer's regular inner atoms, with their mean initial state and the mean screening of up to three of them. A shift's initial-state part is that of the core's Kohn–Sham level in the ground state, and its final-state part is the rest, which comes from how the hole is screened. Each binding energy is calculated as a difference from the same line in a gas, and put on an absolute scale by the measured Si 2p at 107.3 eV in SiH₄ (as given in Ozaki, arXiv:1607.05544, 2016) and O 1s at 539.9 eV in H₂O (as given in Huang, J. Chem. Theory Comput., 20, 7990, 2024). A shift uses no measured value. The valence edge of Si is its bulk's, at the layer's middle in the clean stack, in each functional's own bands, and a crystal's includes spin–orbit coupling. Its distance from this cell's last filled level is our DFT code's, with r²SCAN's for PBEsol. A measurement from the Fermi level is higher by that level's height over the edge. An IAO charge is an atom's charge in our DFT code's intrinsic atomic orbitals, in HSE06, without the hole. Atoms keep their numbers in the clean stack. A depth counts from the plane that divides two layers, which an interface's own atoms can lie on either side of. Both interfaces are Si(001) under Si₄O₅N₂. Added atoms follow the last. A change is an atom's binding energy with the defect, less its own in the clean stack. Places in Å count from the defect's centre, with z across the layers. A size check is what a cell of twice the area, relaxed again, would add to a line's initial-state part, going by the potential at that atom in our DFT code's HSE06. The values don't include it.", "mean_lines_of_the_clean_stack": [{"line": "Si 2p", "layer": "Si", "inner_atoms": 81, "of_which_a_hole_counts_in_the_mean": 1, "shift_eV": "the zero", "Si 2p binding energy from the valence edge of Si, eV": {"HSE06": 99.16, "r²SCAN": 99.3, "PBEsol": 99.62}, "standard_deviation_of_their_initial_state_shifts_in_PBEsol_eV": 0.12, "slope_of_the_layer's_initial_state_shifts_along_z_in_PBEsol_eV_per_nm": 0.03, "part of the line that is screening by the other layers, in the continuum model, eV": 0.02}, {"line": "Si 2p", "layer": "amorphous Si₄O₅N₂", "inner_atoms": 14, "of_which_a_hole_counts_in_the_mean": 3, "shift_eV": {"HSE06": 3.64, "r²SCAN": 3.76, "PBEsol": 3.39}, "Si 2p binding energy from the valence edge of Si, eV": {"HSE06": 102.8, "r²SCAN": 103.06, "PBEsol": 103.01}, "standard_deviation_of_their_initial_state_shifts_in_PBEsol_eV": 0.24, "slope_of_the_layer's_initial_state_shifts_along_z_in_PBEsol_eV_per_nm": -0.26, "part of the line that is screening by the other layers, in the continuum model, eV": -0.2}, {"line": "O 1s", "layer": "amorphous Si₄O₅N₂", "inner_atoms": 17, "of_which_a_hole_counts_in_the_mean": 3, "shift_eV": "the zero", "O 1s binding energy from the valence edge of Si, eV": {"HSE06": 532.01, "r²SCAN": 532.35, "PBEsol": 532.5}, "standard_deviation_of_their_initial_state_shifts_in_PBEsol_eV": 0.14, "slope_of_the_layer's_initial_state_shifts_along_z_in_PBEsol_eV_per_nm": -0.26, "part of the line that is screening by the other layers, in the continuum model, eV": -0.19}], "the_same_atoms_in_the_clean_stack": [{"atom": "Si12", "place": "2.3 Å into the Si from interface 2", "bonds_angstrom": {"O120": 1.65, "Si22": 2.349, "Si24": 2.357, "Si5": 2.374}, "iao_charge": 0.45, "Si 2p shift, eV": {"HSE06": 0.54, "r²SCAN": 0.55, "PBEsol": 0.47}, "parts_of_PBEsol's_shift_eV": {"initial_state": 0.16, "final_state": 0.31}}, {"atom": "Si9", "place": "0.5 Å into the Si from interface 2", "bonds_angstrom": {"O226": 1.625, "O219": 1.654, "Si18": 2.436, "Si16": 2.46}, "iao_charge": 1.1, "Si 2p shift, eV": {"HSE06": 2.17, "r²SCAN": 2.2, "PBEsol": 1.95}, "parts_of_PBEsol's_shift_eV": {"initial_state": 1.36, "final_state": 0.59}}, {"atom": "O120", "place": "1.9 Å into the Si from interface 2", "bonds_angstrom": {"Si3": 1.628, "Si12": 1.65}, "bond_angles_degrees": [120], "iao_charge": -0.92, "O 1s shift, eV": {"HSE06": -1.4, "r²SCAN": -1.42, "PBEsol": -1.38}, "parts_of_PBEsol's_shift_eV": {"initial_state": -0.25, "final_state": -1.13}}], "with_the_defect": [{"charge": "+1", "net_spin_moment_mu_B": 0, "Fermi levels at which our DFT code's HSE06 has it lowest of the charges that stayed at the defect, in eV over the valence edge of Si where that layer comes nearest, in a gap of 1.13 eV": [0.0, 0.88], "place": "0.9 Å into the Si from interface 2", "new_bonds_angstrom": {"Si12–H237": 1.48, "Si22–O120": 1.79}, "broken_bonds_angstrom": {"Si12–Si22": 3.18}, "atoms_with_a_hole": [{"atom": "Si12", "which": "bonded to the added H", "place": "1.8 Å into the Si from interface 2", "bonds_angstrom": {"H237": 1.478, "O120": 1.756, "Si24": 2.303, "Si5": 2.387}, "iao_charge": 0.45, "Si 2p shift, eV": {"HSE06": 1.36, "r²SCAN": 1.34, "PBEsol": 1.13}, "parts_of_PBEsol's_shift_eV": {"initial_state": 0.69, "final_state": 0.44}, "change_eV": {"HSE06": 0.82, "r²SCAN": 0.79, "PBEsol": 0.66}, "parts_of_PBEsol's_change_eV": {"initial_state": 0.54, "final_state": 0.12}, "size_check_eV": 0.03}, {"atom": "Si9", "which": "4.4 Å from the defect's centre", "place": "0.5 Å into the Si from interface 2", "bonds_angstrom": {"O226": 1.622, "O219": 1.659, "Si18": 2.433, "Si16": 2.483}, "iao_charge": 1.1, "Si 2p shift, eV": {"HSE06": 2.46, "r²SCAN": 2.46, "PBEsol": 2.17}, "parts_of_PBEsol's_shift_eV": {"initial_state": 1.63, "final_state": 0.54}, "change_eV": {"HSE06": 0.28, "r²SCAN": 0.26, "PBEsol": 0.22}, "parts_of_PBEsol's_change_eV": {"initial_state": 0.27, "final_state": -0.05}, "size_check_eV": -0.05}, {"atom": "O120", "which": "2.5 Å from the defect's centre", "place": "2.3 Å into the Si from interface 2", "bonds_angstrom": {"Si12": 1.756, "Si3": 1.766, "Si22": 1.791}, "bond_angles_degrees": [106, 125, 128], "iao_charge": -0.81, "O 1s shift, eV": {"HSE06": 0.77, "r²SCAN": 0.71, "PBEsol": 0.61}, "parts_of_PBEsol's_shift_eV": {"initial_state": 1.92, "final_state": -1.31}, "change_eV": {"HSE06": 2.17, "r²SCAN": 2.14, "PBEsol": 1.99}, "parts_of_PBEsol's_change_eV": {"initial_state": 2.17, "final_state": -0.18}, "size_check_eV": 0.01}], "near_atoms_angstrom": {"H237": [0.0, 0.0, 0.0], "Si12": [-0.66, 0.95, 0.92], "O232": [-2.02, -0.14, -1.29], "O234": [1.19, 0.1, -2.2], "O120": [-2.1, 0.05, 1.37], "O121": [-1.37, -2.14, 0.21], "Si3": [-2.47, -0.99, -0.01], "Si162": [1.34, -1.49, -1.82], "Si24": [0.92, 0.77, 2.59], "Si8": [2.66, -1.39, 0.09], "Si16": [2.78, 0.73, 1.07], "Si5": [-1.76, 2.66, -0.32], "O221": [-0.02, -2.23, -2.31], "Si184": [-1.88, 0.9, -2.53], "N137": [-1.22, 2.38, -1.95], "Si158": [0.76, 0.56, -3.7], "Si14": [-1.28, -3.42, 1.26], "Si9": [3.53, 2.59, -0.4]}, "PBEsol's initial-state changes of the near atoms' lines, with no hole, eV": {"Si12 2p": 0.54, "O232 1s": 0.6, "O234 1s": 0.25, "O120 1s": 2.17, "O121 1s": 0.66, "Si3 2p": 1.01, "Si162 2p": 0.27, "Si24 2p": 0.21, "Si8 2p": 0.25, "Si16 2p": 0.2, "Si5 2p": 0.34, "O221 1s": 0.33, "Si184 2p": 0.43, "N137 1s": 0.21, "Si158 2p": 0.29, "Si14 2p": 0.29}}, {"charge": "0", "net_spin_moment_mu_B": 1, "hirshfeld_spins_in_dft's_HSE06": {"Si16": 0.47}, "Fermi levels at which our DFT code's HSE06 has it lowest of the charges that stayed at the defect, in eV over the valence edge of Si where that layer comes nearest, in a gap of 1.13 eV": [0.89, 1.02], "place": "0.4 Å into the Si from interface 2", "new_bonds_angstrom": {"Si9–H237": 1.49}, "broken_bonds_angstrom": {"Si9–Si16": 3.39}, "atoms_with_a_hole": [{"atom": "Si12", "which": "5.0 Å from the defect's centre", "place": "2.3 Å into the Si from interface 2", "bonds_angstrom": {"O120": 1.649, "Si24": 2.342, "Si22": 2.346, "Si5": 2.379}, "iao_charge": 0.45, "Si 2p shift, eV": {"HSE06": 0.53, "r²SCAN": 0.53, "PBEsol": 0.45}, "parts_of_PBEsol's_shift_eV": {"initial_state": 0.14, "final_state": 0.31}, "change_eV": {"HSE06": -0.02, "r²SCAN": -0.02, "PBEsol": -0.02}, "parts_of_PBEsol's_change_eV": {"initial_state": -0.01, "final_state": -0.01}, "size_check_eV": 0.0}, {"atom": "Si9", "which": "bonded to the added H", "place": "0.1 Å into the Si from interface 2", "bonds_angstrom": {"H237": 1.49, "O226": 1.617, "O219": 1.64, "Si18": 2.475}, "iao_charge": 1.19, "Si 2p shift, eV": {"HSE06": 2.02, "r²SCAN": 2.07, "PBEsol": 1.77}, "parts_of_PBEsol's_shift_eV": {"initial_state": 1.02, "final_state": 0.75}, "change_eV": {"HSE06": -0.15, "r²SCAN": -0.13, "PBEsol": -0.18}, "parts_of_PBEsol's_change_eV": {"initial_state": -0.33, "final_state": 0.15}, "size_check_eV": 0.01}, {"atom": "O120", "which": "5.2 Å from the defect's centre", "place": "1.9 Å into the Si from interface 2", "bonds_angstrom": {"Si3": 1.627, "Si12": 1.649}, "bond_angles_degrees": [120], "iao_charge": -0.92, "O 1s shift, eV": {"HSE06": -1.39, "r²SCAN": -1.41, "PBEsol": -1.37}, "parts_of_PBEsol's_shift_eV": {"initial_state": -0.24, "final_state": -1.13}, "change_eV": {"HSE06": 0.01, "r²SCAN": 0.01, "PBEsol": 0.01}, "parts_of_PBEsol's_change_eV": {"initial_state": 0.01, "final_state": 0.0}, "size_check_eV": -0.01}], "near_atoms_angstrom": {"H237": [0.0, 0.0, 0.0], "Si9": [0.48, 1.38, -0.28], "Si16": [-0.67, -0.93, 1.92], "O226": [-0.03, 1.8, -1.75], "O219": [2.12, 1.31, -0.34], "O234": [-2.02, -1.32, -1.69], "Si8": [-0.61, -2.86, 0.63], "O233": [0.84, -2.89, -0.22], "Si18": [-0.42, 3.0, 1.37], "O214": [1.37, -1.77, -2.54], "Si19": [1.29, -0.82, 3.17], "Si174": [-0.58, 1.42, -3.24], "Si4": [3.42, 1.15, 0.67], "Si162": [-1.87, -2.91, -1.31], "Si172": [0.95, -3.17, -1.83], "Si10": [3.25, -0.8, 1.92], "O229": [0.3, 0.22, -3.9], "Si12": [-4.54, -0.61, 1.95], "O120": [-4.51, -2.19, 1.48]}, "PBEsol's initial-state changes of the near atoms' lines, with no hole, eV": {"Si9 2p": -0.33, "Si16 2p": -0.11, "O226 1s": -0.03, "O219 1s": 0.0, "O234 1s": 0.05, "Si8 2p": 0.01, "O233 1s": 0.07, "Si18 2p": 0.13, "O214 1s": 0.06, "Si19 2p": 0.02, "Si174 2p": -0.06, "Si4 2p": -0.02, "Si162 2p": 0.03, "Si172 2p": 0.1, "Si10 2p": 0.14, "O229 1s": 0.03}}, {"charge": "−1", "net_spin_moment_mu_B": 0, "Fermi levels at which our DFT code's HSE06 has it lowest of the charges that stayed at the defect, in eV over the valence edge of Si where that layer comes nearest, in a gap of 1.13 eV": [1.03, 1.13], "place": "0.7 Å into the Si from interface 2", "new_bonds_angstrom": {"Si18–H237": 1.57}, "broken_bonds_angstrom": {"Si18–Si21": 2.7}, "atoms_with_a_hole": [{"atom": "Si12", "which": "4.1 Å from the defect's centre", "place": "2.3 Å into the Si from interface 2", "bonds_angstrom": {"O120": 1.652, "Si24": 2.354, "Si22": 2.355, "Si5": 2.373}, "iao_charge": 0.45, "Si 2p shift, eV": {"HSE06": 0.26, "r²SCAN": 0.28, "PBEsol": 0.23}, "parts_of_PBEsol's_shift_eV": {"initial_state": -0.08, "final_state": 0.31}, "change_eV": {"HSE06": -0.29, "r²SCAN": -0.27, "PBEsol": -0.23}, "parts_of_PBEsol's_change_eV": {"initial_state": -0.24, "final_state": 0.01}, "size_check_eV": 0.01}, {"atom": "Si9", "which": "2.7 Å from the defect's centre", "place": "0.5 Å into the Si from interface 2", "bonds_angstrom": {"O226": 1.634, "O219": 1.654, "Si18": 2.391, "Si16": 2.499}, "iao_charge": 1.05, "Si 2p shift, eV": {"HSE06": 1.41, "r²SCAN": 1.47, "PBEsol": 1.31}, "parts_of_PBEsol's_shift_eV": {"initial_state": 0.81, "final_state": 0.5}, "change_eV": {"HSE06": -0.76, "r²SCAN": -0.73, "PBEsol": -0.64}, "parts_of_PBEsol's_change_eV": {"initial_state": -0.55, "final_state": -0.09}, "size_check_eV": 0.0}, {"atom": "O120", "which": "5.3 Å from the defect's centre", "place": "1.9 Å into the Si from interface 2", "bonds_angstrom": {"Si3": 1.627, "Si12": 1.652}, "bond_angles_degrees": [121], "iao_charge": -0.92, "O 1s shift, eV": {"HSE06": -1.64, "r²SCAN": -1.65, "PBEsol": -1.57}, "parts_of_PBEsol's_shift_eV": {"initial_state": -0.44, "final_state": -1.13}, "change_eV": {"HSE06": -0.24, "r²SCAN": -0.22, "PBEsol": -0.19}, "parts_of_PBEsol's_change_eV": {"initial_state": -0.19, "final_state": 0.0}, "size_check_eV": -0.02}], "near_atoms_angstrom": {"H237": [0.0, 0.0, 0.0], "Si18": [1.2, 0.58, 0.82], "Si9": [2.37, -1.2, -0.27], "O220": [-1.02, 0.81, -2.37], "Si27": [-0.45, 0.72, 2.6], "O226": [1.87, -1.16, -1.83], "Si15": [-2.53, 0.43, 1.45], "Si7": [1.22, 2.74, -0.19], "Si156": [-1.41, 2.24, -1.68], "O193": [-0.07, 2.99, -1.19], "N137": [-2.38, -1.52, -1.71], "Si5": [-3.03, -1.32, -0.07], "Si177": [-1.54, -0.6, -2.94], "Si6": [-2.82, 2.23, 0.1], "Si16": [1.57, -3.03, 1.23], "Si174": [1.44, -1.09, -3.38], "N127": [-0.2, -1.53, -3.56], "Si12": [-2.45, -2.92, 1.58], "O120": [-2.45, -4.51, 1.14]}, "PBEsol's initial-state changes of the near atoms' lines, with no hole, eV": {"Si18 2p": -0.55, "Si9 2p": -0.55, "O220 1s": -0.32, "Si27 2p": -0.65, "O226 1s": -0.39, "Si15 2p": -0.38, "Si7 2p": -0.37, "Si156 2p": -0.31, "O193 1s": -0.33, "N137 1s": -0.24, "Si5 2p": -0.27, "Si177 2p": -0.24, "Si6 2p": -0.2, "Si16 2p": -0.28, "Si174 2p": -0.31, "N127 1s": -0.23}}], "agreement_of_the_functionals_on_the_changes": {"margin": 0.1, "all methods": {"on_each_atom's_sign": {"agree": 7, "disagree": 0, "too_close_to_tell": 2}, "on_each_pair's_order": {"agree": 32, "disagree": 0, "too_close_to_tell": 4}}, "r²SCAN against HSE06": {"on_each_atom's_sign": {"agree": 7, "disagree": 0, "too_close_to_tell": 2}, "on_each_pair's_order": {"agree": 33, "disagree": 0, "too_close_to_tell": 3}, "mean_difference": 0.00111, "mean_absolute_difference_as_percent_of_the_mean_size": 3.6, "mean_absolute_difference_in_changes_between_atoms_as_percent_of_their_mean_size": 3.0}, "PBEsol against HSE06": {"on_each_atom's_sign": {"agree": 7, "disagree": 0, "too_close_to_tell": 2}, "on_each_pair's_order": {"agree": 32, "disagree": 0, "too_close_to_tell": 4}, "mean_difference": -0.0222, "mean_absolute_difference_as_percent_of_the_mean_size": 13.9, "mean_absolute_difference_in_changes_between_atoms_as_percent_of_their_mean_size": 13.0}}, "median minutes for one hole on 32 CPUs, with each functional starting from the last one's orbitals": {"PBEsol": 3.8, "r²SCAN": 4.5, "HSE06": 15.9}, "run_times": ["single points of the ground state in VASP, in PBEsol, then r²SCAN, then HSE06, 4 runs (236 to 237 atoms): 1,782 to 2,769 s each on 32 vCPUs (AMD EPYC, Intel Xeon).", "single points with a core hole in VASP, in PBEsol, then r²SCAN, then HSE06, 19 runs (236 to 237 atoms): 856 to 3,438 s each on 32 vCPUs (AMD EPYC, Intel Xeon)."]}